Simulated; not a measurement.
{"property": "adsorption energy", "adsorbate": "HBr", "adsorbate_name": "hydrogen bromide", "adsorbate_formula": "HBr", "surface": "bare Au(111)", "series": ["Adsorption of HBr on the close-packed faces of bare metals, changing the metal"], "definition": "The energy of the slab with one adsorbate, less those of the relaxed clean slab and the free adsorbate, so that a negative one means binding. It has no zero-point, thermal or spin–orbit term.", "method": "Plane-wave PAW DFT, with a dipole correction and Gaussian smearing of 0.2 eV, extrapolated to none. r²SCAN+rVV10 relaxed the slabs at a cutoff of 570 eV with a shifted 2×2 mesh, and their energies are single points with a shifted 4×4 mesh. rev-vdW-DF2 and vdW-DF2 each relaxed the lowest structure and its references again, with no search of its own (so a looser form may be lower in it) and with the slab scaled to its own lattice, at 510 eV (570 for vdW-DF2). The free adsorbate is in a box, at Γ with 0.01 eV of smearing. The DFT code's cutoffs are the middle of a smooth edge, and its single points have its search for lower electronic states. The slab's runs have no spin.", "slab": "The slab was cut from the bulk crystal, with 4 atomic layers. The lowest 2 are held at the bulk's places. Its cell has 64 Au, and one adsorbate on one side, which is 0.86 per nm².", "search": "The learned potential PET-MAD with D3 and another learned potential proposed poses from 208 starts and 24 further moves. DFT took a few steps in 10 trials, and went on to relax 4. The search was for the whole molecule, and didn't look for its reactions, whose products may lie much lower. Starts were put in contact, so a barrier may lie between the gas and a structure here.", "known_errors": "Against 16 measured energies of NH₃ and small organic molecules on Cu, Ag, Au and Pt, r²SCAN+rVV10 failed our check. It missed them by 0.22 eV on average (31% of their mean), always binding too strongly, and changes between like cases by 0.22 eV (42%). The other methods' errors in the energies were 11% in rev-vdW-DF2, 34% in vdW-DF2 and 55% in RPBE (4 cases). None of those adsorbates had Br. Against the RPA on its own structures, on Cu, Ru, Mo and TiN, r²SCAN+rVV10 bound molecules more strongly by 0.42 eV on average (44%, in 38 cases), and atoms and radicals by 0.45 eV (12%, in 17). rev-vdW-DF2 did so by 21% and 13%. In 70 random cases, two searches that were at least as thorough as this one differed by over 0.05 eV in five (by up to 1.2 eV, or about 50%), and in a sixth only one of them found a minimum with the molecule whole. So a lower structure is missed in a few per cent or more. In 25 cases, 1.3 to 2 times the area moved the energy by 0.02 eV on average (1%), and 0.19 at most. On ten metallic faces two more held layers moved CO's and O's energies by 0.06 eV on average (2%), and by 0.13 at most.", "notes": ["The slab lacks the real face's herringbone reconstruction."], "adsorption_energy_eV": {"r²SCAN+rVV10": -0.33, "rev-vdW-DF2": -0.25, "vdW-DF2": -0.21}, "agreement": "The 3 functionals agree on the sign. They span 0.12 eV, or 36% of r²SCAN+rVV10's value.", "in_r²SCAN+rVV10": {"geometry": {"about": "A bond here is a distance within 0.4 Å of the sum of two covalent radii, or 0.3 Å with H, and a partial one within about 0.7 Å.", "binding": "Its H is near enough to the surface's Au for a long or partial bond.", "bonds_to_the_surface": {"adsorbate H to surface Au": {"ang": [2.17], "bond_index_ICOBI": [0.1]}}, "height_of_its_lowest_Br_over_the_outermost_Au_ang": 3.14, "its_most_changed_bonds_free_and_adsorbed_ang": {"Br–H": [[1.418, 1.467]]}, "largest_move_in_the_slab_but_for_H_ang": {"Au": 0.02}, "shortest_distance_to_its_periodic_images_ang": 10.67}, "parts_of_the_energy_eV": {"straining_the_slab": 0.0, "straining_the_adsorbate": 0.03, "joining_the_two_in_those_shapes": -0.36}, "rVV10's_term_within_the_whole_eV": -0.18, "bader_charges_e": {"net_on_the_adsorbate's_atoms": -0.02, "at_its_closest_bonds_before_and_after": {"adsorbate H": [0.13, 0.15], "surface Au": [-0.03, -0.07]}}, "dipole_of_the_free_adsorbate_debye": 0.83, "work_function_clean_and_covered_eV": [5.26, 5.35], "d_band_centre_of_the_clean_site_from_the_fermi_level_eV": {"Au": -3.66}, "vibrations": {"about": "Harmonic and unscaled. The slab is fixed. Modes against the surface are rough, and those under 100 cm⁻¹ aren't listed.", "free_per_cm": [2640], "adsorbed_per_cm": [2010, 327, 238], "change_of_zero_point_energy_on_adsorption_eV": 0.0}, "structure": {"about": "In Å, from the slab's nearest atom, with z along the outward normal.", "cell_ang": [[11.597, 0.0, 0.0], [-5.799, 10.044, 0.0], [0.0, 0.0, 24.0]], "adsorbate": ["Br 0.89 1.46 3.13", "H 0.37 0.63 2.05"], "nearest_atoms_of_the_slab": ["Au 0.00 0.00 0.00", "Au 1.47 2.55 -0.01", "Au 2.92 0.01 -0.01", "Au -1.45 2.53 -0.01", "Au 1.46 -2.50 0.00", "Au -2.89 0.02 0.00", "Au -1.44 -2.50 0.00", "Au 1.48 0.84 -2.38", "Au -1.41 0.84 -2.39", "Au 4.37 2.53 0.00"]}}, "as_the_other_functionals_relaxed_it": {"rev-vdW-DF2": {"lattice_longer_by_percent": 0.8, "distance_from_its_H_to_Au_ang": 2.2}, "vdW-DF2": {"lattice_longer_by_percent": 6.2, "distance_from_its_H_to_Au_ang": 2.34}}, "orbital_levels_from_the_vacuum_eV": {"about": "An empty level within 1.2 eV of the vacuum is left out.", "r²SCAN+rVV10": {"free_adsorbate": {"highest_filled": -7.74}}}, "runs_below": "They are those on the slab with its adsorbate, and any that ran out of memory. The references' had like inputs, and are left out with their warnings. The first steps were stopped after six on purpose, which the DFT code can call a failure.", "run_times": ["relaxations with a learned potential, and not DFT (66 atoms): 4 s on one shared H100.", "search for poses with the learned potential PET-MAD-S 1.6.0 and D3 (66 atoms): 352 s on 16 vCPUs (Intel Xeon).", "r²SCAN+rVV10 first steps from several poses in the DFT code, 3 runs (66 atoms): 556 to 934 s each on 8 vCPUs (AMD EPYC, Intel Xeon).", "r²SCAN+rVV10 relaxation, 3 runs (66 atoms): 140 to 330 s each on 8 vCPUs (AMD EPYC, Intel Xeon).", "r²SCAN+rVV10 forces at displaced structures, for vibrations, in the DFT code (66 atoms): 1,824 s on 8 vCPUs (Intel Xeon).", "r²SCAN+rVV10 single point (66 atoms): 1,572 s on 16 vCPUs (Intel Xeon).", "rev-vdW-DF2 relaxation (66 atoms): 128 s on 8 vCPUs (Intel Xeon).", "rev-vdW-DF2 single point (66 atoms): 86 s on 16 vCPUs (AMD EPYC).", "vdW-DF2 relaxation (66 atoms): 285 s on 8 vCPUs (AMD EPYC).", "vdW-DF2 single point (66 atoms): 111 s on 16 vCPUs (AMD EPYC)."]}